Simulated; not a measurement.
{"formula": "BaN2F", "space_group": "Pmmn", "property": "plasma frequency and Fermi velocity", "method": {"name": "r²SCAN", "program": "The DFT code and BoltzTraP2 26.3.1", "known_error": "In our tests on 28 metals, its plasma frequencies missed the measured ones by 13% in the median and were mostly too high, most of all in the magnets Fe and FeSn, at 1.7 and 2.6 times the measured."}, "notes": ["BoltzTraP2 interpolated the bands from 12320 irreducible k-points. The sums over the Fermi surface are at 300 K, without spin–orbit coupling. The plasma frequency is Drude's, unscreened. All electrons are taken to have one mean free path λ, which isn't calculated. Correlations that make electrons heavier are left out.", "These are the figures of the magnetic order that is given, and can change much with that order.", "The remaining notes are on the crystal's structure and ground state.", "r²SCAN can give a metal moments that are too large, or that the real one lacks, and can choose the wrong order."], "caution": "Some of these results are doubtful; see the notes after them.", "structure": {"origin_choice": 2, "cell": {"a": 4.27, "b": 4.688, "c": 6.892}, "sites": [["Ba", "2a", 0.25, 0.25, 0.2094], ["N", "4e", 0.25, 0.1251, 0.6341], ["F", "2b", 0.25, 0.75, 0.0248]], "relaxed_in": "r²SCAN", "starting_structure": "a calculated one from the Alexandria database"}, "values": {"plasma_frequency_eV": 0.44, "rms_fermi_velocity_1e5_m_per_s": 1.94, "resistivity_times_mean_free_path_1e-16_ohm_m2": 529, "lowest_plasma_frequency_eV": 0.12, "highest_plasma_frequency_eV": 0.67, "resistivity_times_mean_free_path_along_best_axis_1e-16_ohm_m2": 253, "resistivity_times_mean_free_path_along_worst_axis_1e-16_ohm_m2": null, "spin_polarisation_of_current_percent": 100}, "ground_state": {"method": "r²SCAN", "program": "dft", "energy_above_hull_meV_per_atom": 68, "magnetic_order": "ferromagnetic", "kind_of_order_is_decided_in_this_method": false}, "notes_on_the_results": {"notes": ["The plasma frequency is 0.67 eV along b, 0.35 along a and 0.12 along c, with a root mean square of 0.44.", "The resistivity times λ is 253 × 10⁻¹⁶ Ω m² along b, 677 along a and 4200 along c, with a harmonic mean of 529. A product of over 999 isn't given as a value, since it is only rough, and the k-mesh's noise can make it far too low.", "The mean plasma frequency is 0.44 eV for the majority spin and 0.00 eV for the minority spin, which add in squares. In these sums the two spins have 0.03 and 0.00 states per eV and atom. With one relaxation time, the current's spin polarisation is 100%, in favour of the majority spin.", "A plasma frequency under 0.2 eV may be mostly the k-mesh's noise.", "In this method it has few carriers, whose number rests on a slight overlap of the bands, so these figures are only rough.", "The remaining notes are on the crystal's structure and ground state.", "The magnetic order is undecided, since the lowest states are too close to rank with confidence.", "The ground state's bands, in r²SCAN, touch or overlap only slightly, and that functional can close a real gap."]}, "run_times": {"this_property": ["r²SCAN single point with band energies, 16 runs (8 atoms, 280 k-points, spin-polarised): from 11 s (bands at 105 k-points) to 42 s (bands at 2,464 k-points) on 16 vCPUs (AMD EPYC), summing to 6.5 min.", "BoltzTraP2, band interpolation and Boltzmann transport, 4 runs (8 atoms, 5 bands): from 4 s (105 irreducible k-points) to 22 s (1,680 irreducible k-points) on 4 vCPUs (AMD EPYC), summing to 36 s.", "BoltzTraP2, band interpolation and Boltzmann transport, 2 runs (8 atoms, 5 bands): 59 s (4,480 irreducible k-points) and 9.7 min (12,320 irreducible k-points) on 32 vCPUs.", "Together these used 7.5 vCPU-hours."]}}